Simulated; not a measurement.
{"series": "on several surfaces: MoO₂Cl₂ dissociates at its bond to O", "what_changes": "the surface", "about": "These values are gathered from the members' own records, and the series may have further members that aren't given here. A pair of members is compared in the methods that have both. The methods disagree on it if two put it in opposite orders, each by more than any stated margin, and it's otherwise too close to tell if one is within that margin. Signs are counted likewise. A percentage is null where the mean size is within the margin. Agreement between methods doesn't show that they're right.", "quantities": [{"quantity": "the saddle's energy from the gas, in eV", "methods_and_checks": [{"for": ["bare Al(111)", "bare Cu(111)", "bare Ir(111)", "bare Mo(110)", "bare Pt(111)", "bare Rh(111)", "bare Ru(0001)", "bare W(110)"], "about": "Plane-wave PAW DFT on slabs in the DFT code, with no zero-point terms. A learned potential proposed the structures, r²SCAN+rVV10 converged them, and any other method is a single point on those. This sort of step missed our check against measurements. Against 10 barriers from the gas to the dissociation of H₂, CH₄ and NH₃ on elemental metals, derived from experiments, r²SCAN+rVV10 was off by 0.34 eV on average (55% of their mean size), and too low in 9. Of 24 differences over 0.3 eV between those cases, r²SCAN+rVV10 had the right sign in 24, and was off by 0.26 eV (35%) on average. Most of the references are for a rigid face, where ours relaxes. That of H₂ on Ru is on the way in from the gas, where ours is a later saddle. No precursor was checked. RPBE has no dispersion term, so can put a state that dispersion binds, as it does a large adsorbed molecule, far too high. The methods' agreement is therefore also counted without it."}, {"for": ["bare Co(0001)"], "about": "Plane-wave PAW DFT on slabs in the DFT code, with no zero-point terms. A learned potential proposed the structures, r²SCAN+rVV10 converged them, and any other method is a single point on those. This sort of step missed our check against measurements. Against 10 barriers from the gas to the dissociation of H₂, CH₄ and NH₃ on elemental metals, derived from experiments, r²SCAN+rVV10 was off by 0.34 eV on average (55% of their mean size), and too low in 9. Of 24 differences over 0.3 eV between those cases, r²SCAN+rVV10 had the right sign in 24, and was off by 0.26 eV (35%) on average. Most of the references are for a rigid face, where ours relaxes. That of H₂ on Ru is on the way in from the gas, where ours is a later saddle. No precursor was checked. The methods' agreement is therefore also counted without them."}], "members": [{"member": "bare Al(111)", "note": "Its own record lists a doubt. Its path starts with one bond already parted, for which no saddle was located.", "r²SCAN+rVV10": -2.95, "rev-vdW-DF2": -2.92, "RPBE": -1.1}, {"member": "bare Co(0001)", "note": "Its own record lists a doubt. Its barrier is out of a deeper well, in which a bond has already changed.", "r²SCAN+rVV10": -1.96, "rev-vdW-DF2": -1.6, "RPBE": 0.29}, {"member": "bare Cu(111)", "note": "No path was found."}, {"member": "bare Ir(111)", "note": "Its own record lists a doubt.", "r²SCAN+rVV10": -1.31, "rev-vdW-DF2": -0.82, "RPBE": 0.83}, {"member": "bare Mo(110)", "note": "Its own record lists a doubt.", "r²SCAN+rVV10": -4.88, "rev-vdW-DF2": -4.42, "RPBE": -2.55}, {"member": "bare Pt(111)", "note": "Its own record lists a doubt.", "r²SCAN+rVV10": -0.48, "rev-vdW-DF2": -0.02, "RPBE": 1.53}, {"member": "bare Rh(111)", "note": "No path was found."}, {"member": "bare Ru(0001)", "note": "Only a later part of the step has a saddle."}, {"member": "bare W(110)", "note": "Only a later part of the step has a saddle."}], "agreement": {"margin": 0.03, "rev-vdW-DF2 against r²SCAN+rVV10": {"on_each_member's_sign": {"agree": 4, "disagree": 0, "too_close_to_tell": 1}, "on_each_pair's_order": {"agree": 10, "disagree": 0}, "mean_difference": 0.36, "mean_absolute_difference_as_percent_of_the_mean_size": 15.5, "mean_absolute_difference_in_changes_between_members_as_percent_of_their_mean_size": 9.8}, "RPBE against r²SCAN+rVV10": {"on_each_member's_sign": {"agree": 2, "disagree": 3}, "on_each_pair's_order": {"agree": 10, "disagree": 0}, "mean_difference": 2.12, "mean_absolute_difference_as_percent_of_the_mean_size": 91.4, "mean_absolute_difference_in_changes_between_members_as_percent_of_their_mean_size": 11.5}}}, {"quantity": "the reaction energy, in eV", "methods_and_checks": [{"for": ["bare Al(111)", "bare Cu(111)", "bare Ir(111)", "bare Mo(110)", "bare Pt(111)", "bare Rh(111)", "bare Ru(0001)", "bare W(110)"], "about": "Plane-wave PAW DFT on slabs in the DFT code, with no zero-point terms. A learned potential proposed the structures, r²SCAN+rVV10 converged them, and any other method is a single point on those. This sort of step missed our check against measurements. Against 10 barriers from the gas to the dissociation of H₂, CH₄ and NH₃ on elemental metals, derived from experiments, r²SCAN+rVV10 was off by 0.34 eV on average (55% of their mean size), and too low in 9. Of 24 differences over 0.3 eV between those cases, r²SCAN+rVV10 had the right sign in 24, and was off by 0.26 eV (35%) on average. Most of the references are for a rigid face, where ours relaxes. That of H₂ on Ru is on the way in from the gas, where ours is a later saddle. No precursor was checked. RPBE has no dispersion term, so can put a state that dispersion binds, as it does a large adsorbed molecule, far too high. The methods' agreement is therefore also counted without it."}, {"for": ["bare Co(0001)"], "about": "Plane-wave PAW DFT on slabs in the DFT code, with no zero-point terms. A learned potential proposed the structures, r²SCAN+rVV10 converged them, and any other method is a single point on those. This sort of step missed our check against measurements. Against 10 barriers from the gas to the dissociation of H₂, CH₄ and NH₃ on elemental metals, derived from experiments, r²SCAN+rVV10 was off by 0.34 eV on average (55% of their mean size), and too low in 9. Of 24 differences over 0.3 eV between those cases, r²SCAN+rVV10 had the right sign in 24, and was off by 0.26 eV (35%) on average. Most of the references are for a rigid face, where ours relaxes. That of H₂ on Ru is on the way in from the gas, where ours is a later saddle. No precursor was checked. The methods' agreement is therefore also counted without them."}], "members": [{"member": "bare Al(111)", "note": "Its own record lists a doubt.", "r²SCAN+rVV10": -3.88, "rev-vdW-DF2": -3.63, "RPBE": -2.09}, {"member": "bare Co(0001)", "note": "Its own record lists a doubt. Its barrier is out of a deeper well, in which a bond has already changed.", "r²SCAN+rVV10": -2.31, "rev-vdW-DF2": -1.91, "RPBE": -0.13}, {"member": "bare Cu(111)", "note": "Its own record lists a doubt. On a finer k-mesh, r²SCAN+rVV10 gives -0.45 eV.", "r²SCAN+rVV10": -0.48, "rev-vdW-DF2": 0.15, "RPBE": 1.64}, {"member": "bare Ir(111)", "note": "Its own record lists a doubt. In RPBE another of its products lies lower.", "r²SCAN+rVV10": -1.64, "rev-vdW-DF2": -1.09, "RPBE": 0.57}, {"member": "bare Mo(110)", "note": "Other bonds changed too, so its value isn't this step's."}, {"member": "bare Pt(111)", "note": "Its own record lists a doubt.", "r²SCAN+rVV10": -0.95, "rev-vdW-DF2": -0.48, "RPBE": 1.07}, {"member": "bare Rh(111)", "note": "Its own record lists a doubt.", "r²SCAN+rVV10": -1.99, "rev-vdW-DF2": -1.47, "RPBE": 0.29}, {"member": "bare Ru(0001)", "note": "Its own record lists a doubt.", "r²SCAN+rVV10": -3.5, "rev-vdW-DF2": -2.93, "RPBE": -1.23}, {"member": "bare W(110)", "note": "Its own record lists a doubt. A deeper minimum, in which a bond had already parted, isn't counted. Its barrier is out of a deeper well, in which a bond has already changed.", "r²SCAN+rVV10": -5.43, "rev-vdW-DF2": -4.81, "RPBE": -2.9}], "agreement": {"margin": 0.03, "rev-vdW-DF2 against r²SCAN+rVV10": {"on_each_member's_sign": {"agree": 7, "disagree": 1}, "on_each_pair's_order": {"agree": 28, "disagree": 0}, "mean_difference": 0.501, "mean_absolute_difference_as_percent_of_the_mean_size": 19.9, "mean_absolute_difference_in_changes_between_members_as_percent_of_their_mean_size": 7.4}, "RPBE against r²SCAN+rVV10": {"on_each_member's_sign": {"agree": 4, "disagree": 4}, "on_each_pair's_order": {"agree": 28, "disagree": 0}, "mean_difference": 2.17, "mean_absolute_difference_as_percent_of_the_mean_size": 86.2, "mean_absolute_difference_in_changes_between_members_as_percent_of_their_mean_size": 12.6}}}, {"quantity": "the adsorption energy, in eV", "methods_and_checks": [{"for": ["bare Co(0001)"], "about": "Plane-wave PAW DFT on slabs in the DFT code, with no zero-point terms. A learned potential proposed the structures, r²SCAN+rVV10 converged them, and any other method is a single point on those. This sort of step missed our check against measurements. Against 10 barriers from the gas to the dissociation of H₂, CH₄ and NH₃ on elemental metals, derived from experiments, r²SCAN+rVV10 was off by 0.34 eV on average (55% of their mean size), and too low in 9. Of 24 differences over 0.3 eV between those cases, r²SCAN+rVV10 had the right sign in 24, and was off by 0.26 eV (35%) on average. Most of the references are for a rigid face, where ours relaxes. That of H₂ on Ru is on the way in from the gas, where ours is a later saddle. No precursor was checked. The methods' agreement is therefore also counted without them."}, {"for": ["bare Cu(111)", "bare Ir(111)", "bare Ru(0001)", "bare W(110)"], "about": "Plane-wave PAW DFT on slabs in the DFT code, with no zero-point terms. A learned potential proposed the structures, r²SCAN+rVV10 converged them, and any other method is a single point on those. This sort of step missed our check against measurements. Against 10 barriers from the gas to the dissociation of H₂, CH₄ and NH₃ on elemental metals, derived from experiments, r²SCAN+rVV10 was off by 0.34 eV on average (55% of their mean size), and too low in 9. Of 24 differences over 0.3 eV between those cases, r²SCAN+rVV10 had the right sign in 24, and was off by 0.26 eV (35%) on average. Most of the references are for a rigid face, where ours relaxes. That of H₂ on Ru is on the way in from the gas, where ours is a later saddle. No precursor was checked. RPBE has no dispersion term, so can put a state that dispersion binds, as it does a large adsorbed molecule, far too high. The methods' agreement is therefore also counted without it."}], "members": [{"member": "bare Co(0001)", "note": "Its own record lists a doubt. Its barrier is out of a deeper well, in which a bond has already changed.", "r²SCAN+rVV10": -2.61, "rev-vdW-DF2": -2.13, "RPBE": -0.14}, {"member": "bare Cu(111)", "note": "Its own record lists a doubt. On a finer k-mesh, r²SCAN+rVV10 gives -1.47 eV.", "r²SCAN+rVV10": -1.45, "rev-vdW-DF2": -0.87, "RPBE": 0.49}, {"member": "bare Ir(111)", "note": "Its own record lists a doubt.", "r²SCAN+rVV10": -1.53, "rev-vdW-DF2": -1.01, "RPBE": 0.68}, {"member": "bare Ru(0001)", "note": "Its own record lists a doubt. Its path starts with one bond already parted, for which no saddle was located.", "r²SCAN+rVV10": -3.69, "rev-vdW-DF2": -3.12, "RPBE": -1.13}, {"member": "bare W(110)", "note": "Its own record lists a doubt. Its path starts with one bond already parted, for which no saddle was located. A deeper minimum, in which a bond had already parted, isn't counted. Its barrier is out of a deeper well, in which a bond has already changed.", "r²SCAN+rVV10": -5.16, "rev-vdW-DF2": -4.6, "RPBE": -2.73}], "agreement": {"margin": 0.03, "rev-vdW-DF2 against r²SCAN+rVV10": {"on_each_member's_sign": {"agree": 5, "disagree": 0}, "on_each_pair's_order": {"agree": 10, "disagree": 0}, "mean_difference": 0.542, "mean_absolute_difference_as_percent_of_the_mean_size": 18.8, "mean_absolute_difference_in_changes_between_members_as_percent_of_their_mean_size": 2.6}, "RPBE against r²SCAN+rVV10": {"on_each_member's_sign": {"agree": 3, "disagree": 2}, "on_each_pair's_order": {"agree": 9, "disagree": 1}, "mean_difference": 2.32, "mean_absolute_difference_as_percent_of_the_mean_size": 80.4, "mean_absolute_difference_in_changes_between_members_as_percent_of_their_mean_size": 15.7}}}]}